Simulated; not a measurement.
{"formula": "Sc2GeS4", "space_group": "Pnma", "property": "lattice thermal conductivity", "of": {"temperature_K": 300}, "method": {"name": "the phonons' Boltzmann equation with three-phonon, four-phonon and isotope scattering, and wave-like tunnelling between branches, on forces from r²SCAN", "program": "The DFT code, phono3py 4.13 and FourPhonon 1.3, with our own scripts for the force constants", "known_error": "In our tests near 300 K, some in PBEsol, crystals that were too anharmonic for this method or had imaginary modes came out at 0.3 to 4 times the measured value."}, "notes": ["The crystal is taken as perfectly ordered, and any mixing of its elements on one kind of site, as in a solid solution, would usually lower the conductivity, and greatly if their masses differ widely.", "Wavevectors q are in the reciprocal axes of the conventional cell.", "The remaining notes are on the crystal's structure and ground state.", "The gap in r²SCAN is typically 20 to 30% too narrow, by our tests."], "caution": "Some of these results are doubtful; see the notes after them.", "structure": {"cell": {"a": 11.869, "b": 3.719, "c": 13.451}, "sites": [["Sc", "4c", 0.0797, 0.25, 0.1195], ["Sc", "4c", 0.0823, 0.25, 0.5863], ["Ge", "4c", 0.3055, 0.25, 0.329], ["S", "4c", 0.0827, 0.25, 0.9255], ["S", "4c", 0.2884, 0.25, 0.6644], ["S", "4c", 0.3784, 0.25, 0.9667], ["S", "4c", 0.4631, 0.25, 0.2204]], "relaxed_in": "r²SCAN", "starting_structure": "a calculated one from the Alexandria database"}, "values": {"conductivity_W_per_m_K": null}, "ground_state": {"method": "r²SCAN", "program": "dft", "energy_above_hull_meV_per_atom": 78, "magnetic_order": "none"}, "notes_on_the_results": {"notes": ["The conductivity isn't settled, since at 300 K the calculated widths of its phonons are on average 11.3% of their frequencies, and we trust this perturbation theory only up to 8%. The fitted force constants give no imaginary phonon.", "The solution itself came to 0.76 W/(m K), as a mean over directions. That and the figures below may be far off, and count as no values. In our tests, crystals that were too anharmonic mostly came out at 0.4 to 0.9 times their measured conductivities, but CuI at 4 times. The force constants were fitted to the forces in 50 randomly displaced supercells, with Born charges found by perturbation theory with r²SCAN.", "By direction, the solution came to 0.53 W/(m K) along a, 1.17 along b and 0.59 along c.", "The heat capacity is 1.78 MJ/(m³ K). In displacements as large as classical thermal motion's, the cubic forces are 19% of the harmonic ones. The strongest bonds set that figure, which says little of a loosely held atom. Over all the modes, most of which carry little heat, the phonons' widths are on average 11.3% of their frequencies. Four-phonon collisions make 19% of the scattering of those that carry the heat.", "Half of the heat is carried by phonons below 102 cm⁻¹, and nine tenths below 303, in a spectrum that reaches 383. Half is carried by free paths of over 1.2 nm, in modes that hold 5.9% of the heat capacity. Half is carried by phonons that are faster than 1.8 km/s, and half by those that live longer than 0.75 ps. These medians follow whichever modes still carry the heat, so more scattering can raise them. Those figures are of the mean over directions. In the worst one, half of the heat is carried by modes that hold 0.36% of the heat capacity, and the carriers' velocities have a median component that way of 1.5 km/s, and their lifetimes a median of 1.3 ps. In the best, those are 5.9%, 1.5 km/s and 0.66 ps.", "By frequency, in steps of 50 cm⁻¹ from zero, the shares of the heat are 27, 22, 20, 11, 4, 5 and 8%, with 2% above 350. By branch, counted from the lowest at each wavevector, the first 6 carry 4, 5, 4, 2, 7 and 10%, and the other 78 together 69%.", "These are the 8 modes with the largest shares of the heat on this mesh of 195 wavevectors, each with its number of equivalent wavevectors, its frequency, speed and lifetime, and their joint share: branch 6 at q = (1/5, 0, 0), ×2, 26 cm⁻¹, 4.4 km/s, 8.2 ps, 4.0%; branch 3 at q = (0, 0, 1/3), ×2, 21 cm⁻¹, 2.5 km/s, 11 ps, 3.0%; branch 6 at q = (0, 1/13, 0), ×2, 39 cm⁻¹, 5.0 km/s, 3.1 ps, 2.6%; branch 5 at q = (1/5, 0, 1/3), ×4, 28 cm⁻¹, 2.7 km/s, 3.2 ps, 1.5%; branch 5 at q = (2/5, 0, 1/3), ×4, 37 cm⁻¹, 2.4 km/s, 5.4 ps, 1.5%; branch 2 at q = (1/5, 1/13, 0), ×4, 27 cm⁻¹, 3.1 km/s, 2.4 ps, 1.3%; branch 2 at q = (0, 1/13, 0), ×2, 22 cm⁻¹, 3.1 km/s, 3.4 ps, 1.1%; branch 2 at q = (1/5, 0, 0), ×2, 14 cm⁻¹, 2.3 km/s, 7.7 ps, 1.0%. The modes nearest Γ also stand for the longer waves that the mesh misses, so their shares, and those of the lowest frequencies, depend on the mesh. The four-phonon rates are sampled at random, so the lifetime and share of a mode that is scattered mostly that way can be far off.", "It would be 22% higher without four-phonon scattering, 1% higher with one isotope of each element, and 2% lower by relaxation times, which treat every collision as resisting the flow. Tunnelling between modes gives 49% of it, or 0.37 W/(m K), which is left out of the shares of the heat above. Our own correction for the longest sound waves, which phono3py's mesh samples poorly, gives 4% of the conductivity. In grains of 100 nm, whose walls scatter every phonon, it is 0.75 W/(m K), or 99% as much. That includes 0.37 W/(m K) of tunnelling, which was calculated again with the walls' scattering added to the modes' widths. Of the heat in those grains, tunnelling aside, half is carried below 109 cm⁻¹ and nine tenths below 307, and the lowest three branches carry 11%. With tunnelling, the conductivity within such a grain is 0.51 W/(m K) along a, 1.15 along b and 0.57 along c. Tunnelling isn't calculated again for the mean values without four-phonon scattering and with one isotope of each element, but is held at 0.37 W/(m K).", "By the fitted force constants, the lowest optical mode at Γ is 18 cm⁻¹, moving the atoms mostly along b, with 89% of its kinetic energy on Ge; and the lowest mode of the waves that double the cell, at q = (1/2, 0, 0), is 17 cm⁻¹, moving the atoms mostly along b, with 78% of its kinetic energy on Ge and 14% on S. Under 40 cm⁻¹ the fit can be off by tens of cm⁻¹, and can hide a weak instability. A mode can be low because its atoms are heavy, so these shares needn't show which atom is held most loosely.", "At 300 K its phonons are strongly damped. Heat then also shifts their frequencies, which is left out, and can change the value by a third or more.", "A separate calculation of its harmonic spectrum, by frozen waves, found no imaginary mode at its own wavevectors."]}, "run_times": {"this_property": ["Drawing of randomly displaced supercells: 3 s on 4 vCPUs (AMD EPYC).", "r²SCAN single point, 54 runs: from 19 s (112 atoms, 3 k-points) to 85 s (140 atoms, 2×2×2 k-mesh) on 16 vCPUs (AMD EPYC), summing to 36 min.", "r²SCAN DFPT permittivity and Born charges with their ground state (28 atoms, 40 k-points, further k-points of its own for the field's response): 2.2 min on 16 vCPUs (AMD EPYC).", "phono3py and FourPhonon, phonon Boltzmann transport with three-phonon scattering and randomly sampled four-phonon processes, after a fit of force constants to given forces (28 atoms, 195 three-phonon q-points): 7.3 min on 16 vCPUs (AMD EPYC).", "Together these used 12 vCPU-hours."]}}